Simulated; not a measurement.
{"formula": "Tl", "space_group": "P6_3/mmc", "property": "sound speeds, the Debye temperature, and rough estimates of the thermal conductivity", "method": {"name": "Christoffel's equation for sound, starting from the crystal as relaxed in BEEF-vdW", "program": "VASP 6.6.1", "run_in": "BEEF-vdW", "by_quantity": ["Debye temperature, longitudinal speed of sound, transverse speed of sound: BEEF-vdW, from the elastic constants"], "in_general": "The elastic constants, from strained cells in the ground state's own method, give the speeds and the Debye temperature. Cahill's model gives the conductivity of a glass, and Slack's formula a rough one for the crystal, with no scattering calculated and the anharmonicity guessed from Poisson's ratio. In our test on 51 measured crystals, with r²SCAN's elastic constants, Slack's was typically off by a factor of 2.6, either way. The ground state's own program gives the stresses. Our own scripts fit the elastic constants to them, and apply the published formulas."}, "structure": {"cell": {"a": 3.663, "c": 5.738}, "sites": [["Tl", "2c", "1/3", "2/3", 0.25]], "relaxed_in": "BEEF-vdW", "starting_structure": "a measured one from the Crystallography Open Database"}, "values": {"longitudinal_sound_speed_of_a_polycrystal_in_km/s": 1.71, "shear_sound_speed_of_a_polycrystal_in_km/s": 0.73, "Debye_mean_of_the_sound_speeds_in_km/s": 0.81, "highest_sound_speed_in_any_direction_in_km/s": 2.01, "lowest_sound_speed_in_any_direction_in_km/s": 0.59, "acoustic_impedance_of_a_polycrystal_in_MRayl": 17.4, "Debye_temperature_from_the_elastic_constants_in_K": 75, "least_lattice_thermal_conductivity_at_300_K_by_Cahill's_model_in_W/(m_K)": 0.17, "lattice_thermal_conductivity_at_300_K_by_Slack's_formula_in_W/(m_K)": null}, "notes_on_the_results": {"notes": ["Sound, from the elastic constants by VASP's BEEF-vdW: in a polycrystal 1.71 km/s lengthwise and 0.73 in shear, from a bulk modulus of 22.6 GPa, a shear modulus of 5.4 GPa and a density of 10.18 g/cm³. Its acoustic impedance is 17.4 MRayl.", "The three waves' speeds in km/s are 1.65, 0.77 and 0.59 along a; 2.01, 0.77 and 0.77 along c. Over all directions they range from 0.59 to 2.01.", "Debye temperature: 75 K, from a mean speed of 0.81 km/s, which is over the single crystal's directions and weights the slowest waves most.", "Cahill's model gives 0.17 W/(m K) at 300 K for the conductivity that its lattice would have as a glass, which is roughly the least that it could have.", "In BEEF-vdW it is a metal, whose electrons carry and scatter heat, so Slack's estimate is left out."]}, "run_times": {"this_calculation": ["The learned potential PET-OMat, finite-difference Hessian to precondition DFT's relaxation, 4 runs (2 atoms): 1 to 11 s each on 4 vCPUs (AMD EPYC), summing to 23 s.", "VASP, BEEF-vdW relaxation in a fixed cell for the elastic constants, 4 runs (2 atoms, 6,776 k-points): from 1.9 min (1 step) to 13 min (3 steps) on 16 vCPUs, summing to 24 min.", "Together these used 6.4 vCPU-hours."]}}